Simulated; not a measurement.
{"formula": "Na6MnO4", "space_group": "P6_3mc", "property": "surface energy and band edges", "of": {"face": "(1 0 -1 0)", "termination": "Na, with 2 Na at 0.42 Å beneath it as cut"}, "method": {"name": "r²SCAN+U (U = 1.7 eV on Mn) on a slab, with HSE06 for the band edges that are marked so", "program": "dft", "known_error": "Magnets with a gap are untested, and on ten faces of other crystals ionisation energies were on average 0.8 eV too low in r²SCAN and 0.4 eV off in HSE06, and up to 1.7 and 1.1 too low. No slab in those tests had a U."}, "notes": ["The slab was started in the crystal's magnetic order, and no other was tried at the face.", "The band edges are the crystal's own, and leave out the face's states in the gap.", "The moments are sizes, for each element's outermost atoms, however deep those lie. Each is within a sphere whose radius is about 0.4 of its atom's shortest bond, so a change in that bond at the face changes the value by that alone.", "The cut breaks 17.9 Na–O (2.32 to 2.75 Å) bonds per nm², for the two new faces together.", "With a U, the d or f electrons at a face may have several states, and no other was sought.", "The slab is bare and stoichiometric. A learned potential (PET-OMat) chose its cut and starting positions, from which r²SCAN+U relaxed it, with its middle held. A reconstruction may have been missed.", "The remaining notes are on the crystal's structure and ground state.", "In our tests on oxides of divalent Mn or Ni, the gap in r²SCAN with a U was mostly too narrow, by up to 1.8 eV.", "r²SCAN+U can choose the wrong magnetic order, or give one to a crystal that really has none."], "caution": "Some of these results are doubtful; see the notes after them.", "structure": {"cell": {"a": 7.636, "c": 5.867}, "sites": [["Na", "6c", 0.1401, 0.8599, 0], ["Na", "6c", 0.4616, 0.5384, 0.3316], ["Mn", "2b", "1/3", "2/3", 0.7262], ["O", "2b", "1/3", "2/3", 0.0697], ["O", "6c", 0.1869, 0.8131, 0.6088]], "relaxed_in": "r²SCAN+U (U = 1.7 eV on Mn)", "starting_structure": "a calculated one from the Materials Project", "slab": {"atoms": 66, "thickness_A": 19.8, "surface_cell": {"a": 5.87, "b": 7.64, "gamma": 90.0}}}, "values": {"surface_energy_J_per_m2": 0.5, "ionisation_energy_eV": 1.98, "electron_affinity_eV": 0.85, "ionisation_energy_hse06_eV": 2.18, "electron_affinity_hse06_eV": 0.27, "gap_at_face_eV": 0.42, "filled_surface_states_above_valence_top_eV": 0.25, "empty_surface_states_below_conduction_bottom_eV": 0.47, "tensile_surface_stress_averaged_over_directions_N_per_m": 0.1, "outer_atoms_move_out_from_slab_middle_A": {"Na": 0.03}, "moment_within_spheres_of_topmost_atoms_μB": {"Mn": 3.9}, "their_moment_within_spheres_in_the_crystal_μB": {"Mn": 3.91}}, "ground_state": {"method": "r²SCAN+U", "program": "dft", "energy_above_hull_meV_per_atom": 14, "magnetic_order": "ferromagnetic", "kind_of_order_is_decided_in_this_method": false}, "notes_on_the_results": {"notes": ["The lowest of the face's empty states lies only 1.32 eV under the vacuum level, and so may reach well outside the face.", "HSE06 changes the step in potential across the face by 0.4 eV, far more than usual, so its band edges are less sure.", "The remaining notes are on the crystal's structure and ground state.", "The magnetic order is undecided, since the lowest states are too close to rank with confidence.", "The gap depends on the order: in r²SCAN+U and on the same k-points, another state, with opposed spins and no net moment, has a gap that is 0.14 eV wider."]}, "run_times": {"this_property": ["The learned potential PET-OMat, first guess at the structure, which DFT may not use (22 atoms): 8 s on 4 vCPUs (Intel Xeon).", "The learned potential PET-OMat, screening and relaxations of candidate slabs, 5 runs: from 7 s (at most 96 atoms) to 3.5 min (at most 96 atoms, 7 faces) on 16 vCPUs, summing to 10 min.", "r²SCAN+U relaxation in a fixed cell, 6 runs (spin-polarised, cell with vacuum): from 45 s (44 atoms, 9 k-points, 6 steps) to 7.3 min (176 atoms, 8 k-points, 5 steps) on 16 vCPUs (AMD EPYC), summing to 16 min.", "r²SCAN+U single point, 9 runs (spin-polarised): from 14 s (22 atoms, 140 k-points) to 6.9 min (176 atoms, 10 k-points, cell with vacuum) on 16 vCPUs, summing to 18 min.", "r²SCAN+U single point, 2 runs (22 atoms, spin-polarised): 35 s (135 k-points) and 67 s (120 k-points) on 4 vCPUs (AMD EPYC).", "r²SCAN+U single point with band energies, 3 runs (spin-polarised, cell with vacuum): from 1.7 min (66 atoms, 20 k-points, bands at 22 k-points) to 14 min (176 atoms, 10 k-points, bands at 13 k-points) on 16 vCPUs (AMD EPYC), summing to 21 min.", "r²SCAN+U single point with band energies (22 atoms, 36 k-points, bands at 1 k-point, spin-polarised): 20 s on 4 vCPUs (AMD EPYC).", "HSE06 single point with band energies (22 atoms, 36 k-points, bands at 2 k-points, spin-polarised): 59 s on 16 vCPUs (AMD EPYC).", "HSE06 single point, 2 runs (spin-polarised, cell with vacuum): 2.9 min (44 atoms, 9 k-points) and 5.3 min (66 atoms, 6 k-points) on 16 vCPUs (AMD EPYC).", "Together these used 20 vCPU-hours.", "These runs were for 3 cuts of its faces together."]}}